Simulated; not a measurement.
{"formula": "Mn2NiZn", "space_group": "P4mm", "property": "relaxed structure and formation energy", "method": {"name": "r²SCAN", "program": "dft", "known_error": "On magnetic metals in our tests, it missed measured formation enthalpies by 0.08 eV per atom and volumes by 2% on average. Its competing phases and elements may have used any of our builds. Put on one zero, their energies agreed within 0.13 meV per atom in nine of ten, but about one magnetic run in fifty ended in another state."}, "notes": ["A learned potential took the relaxation's first steps, and DFT finished it. No distortion of lower symmetry was looked for, except any that an order of spins or orbitals brings, so the crystal may be unstable against one.", "The hull is built from a list of measured and predicted phases of these elements, in the same method. Most of those were relaxed by a learned potential and then loosely by DFT, which in a few left the potential's cell as it was.", "In our tests the cohesive energies of 22 transition metals missed by 0.4 eV per atom on average, and a compound carries its elements' errors in proportion.", "The states at the Fermi level are averaged over about 0.1 eV.", "A label such as Mn1 counts that element's sites, in the structure's order.", "The formation energy is relative to antiferromagnetic δ-Mn (lower in r²SCAN than its usual form), ferromagnetic fcc Ni and hcp Zn.", "Our list of phases has no other structure of this formula, so none was compared.", "r²SCAN can give a metal moments that are too large, or that the real one lacks, and can choose the wrong order.", "r²SCAN's large moments on Mn made several metals' volumes over 5% too large in our tests."], "structure": {"cell": {"a": 3.071, "c": 5.501}, "sites": [["Mn", "1a", 0, 0, 0], ["Mn", "1b", 0.5, 0.5, 0.2537], ["Ni", "1a", 0, 0, 0.497], ["Zn", "1b", 0.5, 0.5, 0.7268]], "relaxed_in": "r²SCAN", "before_relaxation": {"source": "a calculated one from the Alexandria database", "space_group": "P4mm", "cell": {"a": 2.923, "c": 5.7}, "sites": [["Mn", "1a", 0, 0, 0], ["Mn", "1b", 0.5, 0.5, 0.2248], ["Ni", "1a", 0, 0, 0.4752], ["Zn", "1b", 0.5, 0.5, 0.7236]]}}, "values": {"formation_energy_eV_per_atom": -0.179, "energy_above_hull_meV_per_atom": 23, "cohesive_energy_eV_per_atom": 3.32, "band_gap_eV": 0.0, "states_at_fermi_level_per_eV_per_atom": 0.49, "unenhanced_sommerfeld_coefficient_mJ_per_K2_per_mol_of_atoms": 1.16, "density_g_per_cm3": 7.49, "volume_Å3_per_atom": 12.97, "magnetic_order": "antiferromagnetic", "kind_of_order_is_decided_in_this_method": true, "net_moment_μB_per_formula_unit": 0.0, "dimensions_of_bonding": 3, "is_polar": true, "nearest_neighbours_Å": {"Ni–Zn": 2.51, "Mn–Ni": 2.55, "Mn–Mn": 2.58}, "neighbours": {"Mn1": "8 Mn (4 at 2.58 and 4 at 3.07 Å), 4 Zn at 2.64 Å and 2 Ni at 2.73 and 2.77 Å", "Mn2": "4 Ni at 2.55 Å, 8 Mn (4 at 2.58 and 4 at 3.07 Å) and 2 Zn at 2.60 and 2.90 Å", "Ni": "4 Zn at 2.51 Å and 6 Mn (4 at 2.55, 1 at 2.73 and 1 at 2.77 Å)", "Zn": "4 Ni at 2.51 Å and 6 Mn (1 at 2.60, 4 at 2.64 and 1 at 2.90 Å)"}, "shortest_distances_of_other_pairs_Å": {"Ni–Ni": 3.07, "Zn–Zn": 3.07}, "lowest_mixture_of_other_formulas": [{"formula": "MnNi", "space_group": "Pm-3m", "share_of_atoms": 0.5, "formation_energy_eV_per_atom": -0.292, "structure_is_from": "the Materials Project"}, {"formula": "MnZn", "space_group": "Pm-3m", "share_of_atoms": 0.5, "formation_energy_eV_per_atom": -0.111, "structure_is_from": "the Materials Project"}], "energy_above_that_mixture_meV_per_atom": 23}, "run_times": {"relaxation_and_ground_state": ["The learned potential PET-OMat, first guess at the structure, which DFT may not use (4 atoms): 6 s on 4 vCPUs (AMD EPYC).", "r²SCAN single point, 21 runs (spin-polarised): from 9 s (4 atoms, 576 k-points, light settings) to 55 s (16 atoms, 144 k-points, light settings) on 4 vCPUs (Intel Xeon), summing to 8.8 min.", "r²SCAN relaxation, 3 runs (4 atoms, spin-polarised): from 23 s (726 k-points, 8 steps) to 40 s (810 k-points, 8 steps) on 4 vCPUs (Intel Xeon), summing to 98 s.", "r²SCAN relaxation, 7 runs (spin-polarised): from 8 s (8 atoms, 392 k-points, 4 steps) to 22 s (8 atoms, 378 k-points, 6 steps) on 16 vCPUs, summing to 1.8 min.", "r²SCAN single point with band energies (8 atoms, 864 k-points, bands at 207 k-points, spin-polarised): 11 s on 16 vCPUs (AMD EPYC).", "Together these used 73 vCPU-minutes."]}}